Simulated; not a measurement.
{"formula": "Sr4Rh", "space_group": "Fdd2", "property": "plasma frequency and Fermi velocity", "method": {"name": "r²SCAN", "program": "The DFT code and BoltzTraP2 26.3.1", "known_error": "In our tests on 28 metals, its plasma frequencies missed the measured ones by 13% in the median and were mostly too high, most of all in the magnets Fe and FeSn, at 1.7 and 2.6 times the measured."}, "notes": ["BoltzTraP2 interpolated the bands from 200 irreducible k-points. The sums over the Fermi surface are at 300 K, without spin–orbit coupling. The plasma frequency is Drude's, unscreened. All electrons are taken to have one mean free path λ, which isn't calculated. Correlations that make electrons heavier are left out."], "values": {"plasma_frequency_eV": 2.28, "rms_fermi_velocity_1e5_m_per_s": 3.82, "resistivity_times_mean_free_path_1e-16_ohm_m2": 38.4, "lowest_plasma_frequency_eV": 2.0, "highest_plasma_frequency_eV": 2.49, "resistivity_times_mean_free_path_along_best_axis_1e-16_ohm_m2": 34.4, "resistivity_times_mean_free_path_along_worst_axis_1e-16_ohm_m2": 46.1}, "structure": {"cell": {"a": 14.1, "b": 14.665, "c": 8.618}, "sites": [["Sr", "16b", 0.1177, 0.0827, 0], ["Sr", "16b", 0.1178, 0.0895, 0.4806], ["Rh", "8a", 0, 0, 0.2329]], "relaxed_in": "r²SCAN", "starting_structure": "a calculated one from the Open Quantum Materials Database"}, "ground_state": {"method": "r²SCAN", "program": "dft", "energy_above_hull_meV_per_atom": 1, "magnetic_order": "none"}, "notes_on_the_results": {"notes": ["The plasma frequency is 2.49 eV along c, 2.32 along b and 2.00 along a, with a root mean square of 2.28. On their own k-mesh, these sums have 0.61 states per eV and atom at the Fermi level.", "The resistivity times λ is 34.4 × 10⁻¹⁶ Ω m² along c, 36.7 along b and 46.1 along a, with a harmonic mean of 38.4."]}, "run_times": {"this_property": ["r²SCAN single point with band energies, 5 runs (10 atoms, 96 k-points): from 15 s (bands at 42 k-points) to 48 s (bands at 320 k-points) on 16 vCPUs (AMD EPYC), summing to 2.5 min.", "BoltzTraP2, band interpolation and Boltzmann transport, 3 runs (10 atoms, 7 bands): from 2 s (42 irreducible k-points) to 3 s (95 irreducible k-points) on 4 vCPUs (AMD EPYC), summing to 7 s.", "Together these used 40 vCPU-minutes."]}}